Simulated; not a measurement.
{"formula": "Fe4Pd5Ag", "space_group": "P4/mmm", "property": "orbital make-up of the electronic states", "method": {"name": "r²SCAN, with Löwdin's projections of the states", "program": "our DFT code", "known_error": "In our tests on 61 crystals, our DFT code and VASP agreed within 0.05 eV on a centre and 1 point on a share nine times in ten, but another choice of orbitals often changes a share by 10 to 60% of itself, and typically moves a centre by 0.1 eV, or by 0.3 for an early metal's d and 0.7 for a metal's p."}, "notes": ["Our DFT code projects the states on free atoms' orbitals, made orthogonal by Löwdin's method, and our own script averages over energy, so counts and shares are approximate.", "A shell's centre is the mean energy of the middle 80% of its filled states, over all its element's atoms, and its marks are the means around their 10% and 90% points. Its count includes its share of the bonds, so a formally empty shell has one too.", "Energies are from the Fermi level, and states are counted down to −12 eV. A shell may have gaps between its marks, so its centre is a mean and needn't be a level. Weight in a distant band can pull a mark far out, and the centre too.", "Densities of states are of both spins, and are converged to about 5%, except beside narrow peaks and in dips. Those at the Fermi level are averaged over about 0.1 eV, so beside a steep edge they take in its tail.", "The rest of the states lies in shells that aren't named, such as most elements' outer s, or in no orbital, as between the atoms. Most metals' empty p shells aren't projected on, so their neighbours' counts and shares take in part of that weight.", "The remaining notes are on the crystal's structure and ground state.", "r²SCAN puts the magnetic metals Cr, Fe and Co too low in energy beside many of their compounds, so one that has been made can seem unstable, most of all where that element is among its competing phases.", "r²SCAN can give a metal moments that are too large, or that the real one lacks, and can choose the wrong order."], "caution": "The crystal's structure or ground state is in some doubt; see the notes after the results.", "structure": {"cell": {"a": 2.742, "c": 18.876}, "sites": [["Fe", "2g", 0, 0, 0.0976], ["Fe", "2g", 0, 0, 0.293], ["Pd", "1c", 0.5, 0.5, 0], ["Pd", "2h", 0.5, 0.5, 0.1952], ["Pd", "2h", 0.5, 0.5, 0.3872], ["Ag", "1b", 0, 0, 0.5]], "relaxed_in": "r²SCAN", "starting_structure": "a calculated one from the Alexandria database"}, "values": {"filled_shells": {"Fe 3d": {"electrons_per_atom": 6.5, "centre_eV": -3.3, "lower_mark_eV": -5.3, "upper_mark_eV": -0.7}, "Pd 4d": {"electrons_per_atom": 9.4, "centre_eV": -3.29, "lower_mark_eV": -5.3, "upper_mark_eV": -1.5}, "Ag 4d": {"electrons_per_atom": 9.8, "centre_eV": -4.59, "lower_mark_eV": -5.9, "upper_mark_eV": -2.7}}, "states_at_the_fermi_level_per_eV_per_atom": 0.66, "mean_states_per_eV_per_atom_in_ranges_from_the_fermi_level": {"−1.5 to 0 eV": 0.76, "−0.3 to 0 eV": 0.7, "0 to 0.3 eV": 0.61, "0 to 1.5 eV": 0.77}, "shares_at_the_fermi_level_percent": {"Fe 3d": 57, "Pd 4d": 19, "Ag 4d": 1, "the rest": 22}, "states_at_the_fermi_level_per_eV_per_atom_of_its_element": {"Fe 3d": 0.94, "Pd 4d": 0.25, "Ag 4d": 0.076}}, "ground_state": {"method": "r²SCAN", "program": "our DFT code", "energy_above_hull_meV_per_atom": 14, "magnetic_order": "ferromagnetic", "kind_of_order_is_decided_in_this_method": false}, "notes_on_the_results": {"notes": ["Within 1.5 eV of the Fermi level the density of states, per eV and atom and averaged over about 0.1 eV, is highest (1.42) at the lower end of that range. Within 1.5 eV of the Fermi level it is lowest (0.53) at +0.50 eV.", "The remaining notes are on the crystal's structure and ground state.", "The magnetic order is undecided, since the lowest states are too close to rank with confidence."]}, "run_times": {"this_property": ["Our DFT code, r²SCAN single point with density of states (10 atoms, 507 k-points, 2,304-point k-mesh for the density of states, spin-polarised): 59 s on 16 vCPUs (AMD EPYC)."]}}